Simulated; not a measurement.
{"formula": "Li5ReO5", "space_group": "C2/m", "property": "a calculation that gave no result", "of": {"calculation": "magnetocrystalline anisotropy", "settings": {"functional": "r2SCAN", "self-consistent": false}}, "method": {"name": "magnetocrystalline anisotropy, for the crystal as relaxed in r²SCAN", "program": "dft"}, "notes": ["The remaining notes are on the crystal's structure and ground state.", "The ground state's two gaps alone don't show whether spin–orbit coupling has inverted the bands.", "The magnetic orders were compared without spin–orbit coupling, which is strong on Re, and can change which is lowest.", "r²SCAN can choose the wrong magnetic order, or give one to a crystal that really has none."], "caution": "The crystal's structure or ground state is in some doubt; see the notes after the results.", "structure": {"cell": {"a": 9.588, "b": 3.944, "c": 5.729, "beta": 108.44}, "sites": [["Li", "2a", 0, 0, 0], ["Li", "4i", 0.2911, 0, 0.1578], ["Li", "4i", 0.3113, 0, 0.6377], ["Re", "2c", 0, 0, 0.5], ["O", "2d", 0, 0.5, 0.5], ["O", "4i", 0.1465, 0, 0.3268], ["O", "4i", 0.155, 0, 0.8182]], "relaxed_in": "r²SCAN", "starting_structure": "a calculated one from the Open Quantum Materials Database"}, "ground_state": {"method": "r²SCAN", "program": "dft", "energy_above_hull_meV_per_atom": 41, "magnetic_order": "antiferromagnetic"}, "notes_on_the_results": {"notes": ["The anisotropy is not settled, since second variation couldn't be solved, and self-consistent runs alone aren't made for an order of so low a symmetry. The finest k-mesh has 96 points, with a smearing of 0.05 eV.", "The remaining notes are on the crystal's structure and ground state.", "Against the structure on which the magnetic orders were first compared, the lowest one's relaxation strains the crystal by up to 2.5% and shifts atoms by up to 0.09 Å.", "Without a U, the gap in r²SCAN of a compound with moments on an open d shell can be several times too narrow."]}, "run_times": {"this_calculation": ["r²SCAN single point with force-theorem magnetic anisotropy, stopped by an error (22 atoms, 96 k-points, spin-polarised): 40 s on 16 vCPUs (Intel Xeon).", "r²SCAN single point (22 atoms, 96 k-points, spin-polarised): 20 s on 16 vCPUs (Intel Xeon).", "pymatgen, Ewald sums of magnetic dipoles: 1 s on 4 vCPUs (Intel Xeon).", "Together these used 16 vCPU-minutes."]}}